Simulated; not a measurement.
{"formula": "Na2AgScF6", "space_group": "R3", "property": "band gap", "method": {"name": "HSE06, without phonons or spin–orbit coupling, but for the values that name the coupling", "program": "dft"}, "notes": ["Coordinates of k are in the reciprocal axes of the conventional cell."], "structure": {"cell": {"a": 5.717, "c": 15.007}, "sites": [["Na", "3a", 0, 0, 0], ["Na", "3a", 0, 0, 0.4879], ["Ag", "3a", 0, 0, 0.2122], ["Sc", "3a", 0, 0, 0.6958], ["F", "9b", 0.0155, 0.7357, 0.608], ["F", "9b", 0.0151, 0.3728, 0.4279]], "relaxed_in": "r²SCAN", "starting_structure": "a calculated one from the Alexandria database"}, "values": {"band_gap_eV": 5.23, "gap_type": "indirect", "valence_top_at": "zone-boundary point k = (0.5, 0, 0.5)", "conduction_bottom_at": "Γ", "least_direct_gap_eV": 5.36, "least_direct_gap_at": "Γ", "band_gap_with_spin_orbit_eV": 5.14}, "ground_state": {"method": "r²SCAN", "program": "dft", "energy_above_hull_meV_per_atom": 23, "band_gap_eV": 3.7, "magnetic_order": "none"}, "notes_on_the_results": {"notes": ["The gap with spin–orbit coupling is HSE06's, less the 0.09 eV that the coupling takes from the gap in r²SCAN on this structure."], "on_the_method": {"known_error": "In our tests on ten ionic halides to which it gave 4 to 6 eV, HSE06 was 1.1 to 2.6 eV narrower than the measured band gap."}}, "run_times": {"this_property": ["HSE06 single point with band energies (10 atoms, 50 k-points, bands at 3 k-points): 21 s on 16 vCPUs (Intel Xeon).", "r²SCAN+SOC single point with band energies (10 atoms, 4×4×4 k-mesh, with a search for the band edges over many further k-points): 26 s on 16 vCPUs (Intel Xeon).", "Together these used 13 vCPU-minutes.", "Of these, the runs added for a study of the band edges with spin–orbit coupling (methods run: r²SCAN+SOC) used 6.9 vCPU-minutes.", "A calculation may also rest on runs that weren't added for it."]}}